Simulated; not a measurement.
{"formula": "Tl2NpO2F4", "space_group": "C2/m", "property": "electric field gradients and quadrupole couplings", "method": {"name": "r²SCAN+U (U = 1 eV on Np)", "program": "dft", "known_error": "In our tests on 74 crystals, none a known magnet or with a U, 83 quadrupole couplings lay typically 10% from the measured ones, but small ones can be far off, and in four salts with nearly degenerate d orbitals Fe's Mössbauer splittings were mostly 1.6 to 3 times too large."}, "notes": ["The gradients are for atoms at rest. Vzz is the tensor's principal value of largest size. A coupling is the size of eQVzz/h, for the isotope's tabulated quadrupole moment Q (Stone, IAEA, INDC(NDS)-0833, 2021).", "Spin–orbit coupling is left out, which can move the gradients at and beside Tl and Np. In our tests it moved some heavy elements' by next to nothing, and Bi's in Bi₂Se₃ by over half.", "We haven't compared a gradient at Tl with measurement, so the known error doesn't cover it.", "The gradients are those of the magnetic state, whose order, uneven filling of the orbitals or slight distortion can give a site a gradient or an asymmetry that the structure's symmetry forbids. Where it makes a site's atoms differ, the largest is given. An NQR line leaves out the hyperfine field of that order, which would split it.", "The remaining notes are on the crystal's structure and ground state.", "The ground state's moments on neptunium are the spins alone, without the orbital moments that spin–orbit coupling brings. The real moments on neptunium, and their order, may be quite different, or they may vanish.", "With spin–orbit coupling a gap in r²SCAN+U is usually too narrow, so it needn't be nearer the real one than the gap without.", "r²SCAN+U can choose the wrong magnetic order, or give one to a crystal that really has none."], "caution": "Some of these results are doubtful; see the notes after them.", "values": {"sites": {"Tl": {"Vzz_1e21_V_per_m2": -4.06, "asymmetry": 0.44}, "Np": {"Vzz_1e21_V_per_m2": null}, "O": {"Vzz_1e21_V_per_m2": 3.34, "asymmetry": 0.13, "Vzz_axis": "towards a neighbouring Np", "isotope": "17O", "quadrupole_coupling_size_MHz": 2.07, "highest_NQR_line_MHz": 0.618}, "F": {"Vzz_1e21_V_per_m2": 4.63, "asymmetry": 0.89}}}, "structure": {"cell": {"a": 10.507, "b": 6.352, "c": 4.815, "beta": 91.72}, "sites": [["Tl", "4i", 0.3383, 0, 0.6642], ["Np", "2a", 0, 0, 0], ["O", "4i", 0.1374, 0, 0.2285], ["F", "8j", 0.0878, 0.253, 0.7633]], "relaxed_in": "r²SCAN+U (U = 1 eV on Np)", "starting_structure": "a calculated one from the Alexandria database"}, "ground_state": {"method": "r²SCAN+U", "program": "dft", "energy_above_hull_meV_per_atom": 3, "magnetic_order": "ferromagnetic", "kind_of_order_is_decided_in_this_method": false}, "notes_on_the_results": {"notes": ["In 10²¹ V/m², Vzz comes out as +97.7 (asymmetry 0.33) at Np. That isn't given as a value, since the f shell may be partly filled, and this calculation can't be relied on for which of its orbitals are filled.", "By Löwdin's projections, O's p orbital along the axis of Vzz holds 1.44 electrons, and the two across it 1.54 each on average. These counts move charge from anions to cations, so they compare only between sites with like neighbours, and to about 0.03 electron. In our tests an imbalance of under 0.2 electron followed the gradient poorly.", "Where the asymmetry is near 1, Vzz's sign and axis say little.", "The remaining notes are on the crystal's structure and ground state.", "The magnetic order is undecided, since the lowest states are too close to rank with confidence.", "The electrons with a U may settle in several states, and this is the lowest that a search found in this cell."]}, "run_times": {"this_property": ["r²SCAN+U single point with electric field gradients (9 atoms, 240 k-points, spin-polarised): 20 s on 16 vCPUs (Intel Xeon).", "r²SCAN+U single point (9 atoms, 240 k-points, spin-polarised): 10 s on 16 vCPUs (AMD EPYC).", "Together these used 8.0 vCPU-minutes."]}}